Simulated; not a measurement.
{"formula": "Cs(NH3)OH", "space_group": "P2_1/c", "property": "orbital make-up of the electronic states", "method": {"name": "r²SCAN+rVV10, with Löwdin's projections of the states", "program": "our DFT code", "known_error": "In our tests on 61 crystals, our DFT code and VASP agreed within 0.05 eV on a centre and 1 point on a share nine times in ten, but another choice of orbitals often changes a share by 10 to 60% of itself, and typically moves a centre by 0.1 eV, or by 0.3 for an early metal's d and 0.7 for a metal's p."}, "notes": ["Our DFT code projects the states on free atoms' orbitals, made orthogonal by Löwdin's method, and our own script averages over energy, so counts and shares are approximate.", "A shell's centre is the mean energy of the middle 80% of its filled states, over all its element's atoms, and its marks are the means around their 10% and 90% points. Its count includes its share of the bonds, so a formally empty shell has one too.", "What a shell has below the lowest energy that is counted, as in the 2s bands of N, O and F, is left out, so its count can be short.", "Energies are from the valence-band top, and states are counted down to −12 eV, or −17 for Cs 5p. A shell may have gaps between its marks, so its centre is a mean and needn't be a level. Weight in a distant band can pull a mark far out, and the centre too.", "The shares of the highest filled and the lowest empty state are means over any states that are degenerate with them. Those within 0.3 eV can differ, since a flatter band nearby can outweigh that state.", "The empty d shell of Cs isn't projected on, so the other atoms' shares take in part of that weight.", "These states are calculated without spin–orbit coupling, which would split Cs 5p.", "The remaining notes are on the crystal's structure and ground state.", "The gap in r²SCAN+rVV10 is typically 20 to 30% too narrow, by our tests."], "caution": "Some of these results are doubtful; see the notes after them.", "values": {"filled_shells": {"Cs 5p": {"electrons_per_atom": 5.9, "centre_eV": -7.03, "lower_mark_eV": -7.5, "upper_mark_eV": -5.9}, "O 2p": {"electrons_per_atom": 5.2, "centre_eV": -1.12, "lower_mark_eV": -4.5, "upper_mark_eV": -0.1}, "N 2p": {"electrons_per_atom": 4.4, "centre_eV": -4.04, "lower_mark_eV": -6.8, "upper_mark_eV": -0.7}, "H 1s": {"electrons_per_atom": 0.4, "centre_eV": -5.74, "lower_mark_eV": -7.2, "upper_mark_eV": -3.6}}, "shares_within_0.3_eV_of_the_valence_band_top_percent": {"O 2p": 85, "N 2p": 11, "the rest": 4}, "shares_within_0.3_eV_of_the_conduction_band_bottom_percent": {"H 1s": 5, "O 2p": 1, "N 2p": 1, "the rest": 93}, "shares_of_the_highest_filled_state_percent": {"O 2p": 90, "N 2p": 5, "the rest": 5}, "shares_of_the_lowest_empty_state_percent": {"H 1s": 5, "the rest": 95}}, "structure": {"cell": {"a": 4.357, "b": 18.19, "c": 7.945, "beta": 90.07}, "sites": [["Cs", "4e", 0.241, 0.2162, 0.4367], ["Cs", "4e", 0.247, 0.0639, 0.8338], ["O", "4e", 0.2819, 0.0492, 0.2339], ["O", "4e", 0.2728, 0.6962, 0.7447], ["N", "4e", 0.2193, 0.6553, 0.3897], ["N", "4e", 0.245, 0.5707, 0.0065], ["H", "4e", 0.0532, 0.5624, 0.0789], ["H", "4e", 0.1316, 0.0852, 0.197], ["H", "4e", 0.2508, 0.7064, 0.3354], ["H", "4e", 0.2521, 0.6634, 0.5172], ["H", "4e", 0.256, 0.5269, 0.9254], ["H", "4e", 0.2587, 0.6585, 0.8308], ["H", "4e", 0.3876, 0.6205, 0.3462], ["H", "4e", 0.426, 0.5658, 0.0897]], "relaxed_in": "r²SCAN+rVV10", "starting_structure": "a calculated one from the Materials Project"}, "ground_state": {"method": "r²SCAN+rVV10", "program": "our DFT code", "energy_above_hull_meV_per_atom": 0, "magnetic_order": "none"}, "notes_on_the_results": {"notes": ["The highest energy at which Cs 5p holds most of the states is −6.61 eV, and the next band begins 0.10 eV above that.", "The rest of the states lies in shells that aren't named, such as most elements' outer s, or in no orbital, as between the atoms. At the conduction-band bottom it is so large that the named shells are a poor description. Most metals' empty p shells aren't projected on, so their neighbours' counts and shares take in part of that weight."]}, "run_times": {"this_property": ["Our DFT code, r²SCAN+rVV10 single point with density of states (56 atoms, 72 k-points, 273-point k-mesh for the density of states): 2.0 min on 16 vCPUs (AMD EPYC)."]}}